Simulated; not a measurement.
{"formula": "La2Rh5GaB2", "space_group": "P4/mbm", "property": "electric field gradients and quadrupole couplings", "method": {"name": "r²SCAN", "program": "dft", "known_error": "In our tests on 74 crystals, 83 quadrupole couplings of various elements lay typically 10% from the measured ones, and within 25% four times in five, though small ones can be far off."}, "notes": ["The gradients are for atoms at rest. Vzz is the tensor's principal value of largest size. A coupling is the size of eQVzz/h, for the isotope's tabulated quadrupole moment Q (Stone, IAEA, INDC(NDS)-0833, 2021). A site's number counts its element's sites in the structure's order."], "caution": "Some of these results are doubtful; see the notes after them.", "structure": {"cell": {"a": 9.701, "c": 3.233}, "sites": [["La", "4g", 0.1776, 0.6776, 0], ["Rh", "2c", 0, 0.5, 0.5], ["Rh", "8j", 0.0693, 0.2246, 0.5], ["Ga", "2a", 0, 0, 0], ["B", "4g", 0.3799, 0.8799, 0]], "relaxed_in": "r²SCAN", "starting_structure": "a calculated one from the Alexandria database"}, "values": {"sites": {"La": {"Vzz_1e21_V_per_m2": 30.0, "asymmetry": 0.29, "isotope": "139La", "quadrupole_coupling_size_MHz": 149, "highest_NQR_line_MHz": 31.8}, "Rh1": {"Vzz_1e21_V_per_m2": -9.78, "asymmetry": 0.79}, "Rh2": {"Vzz_1e21_V_per_m2": 6.43, "asymmetry": 0.72}, "Ga": {"Vzz_1e21_V_per_m2": 6.3, "asymmetry": 0.0, "Vzz_axis": "along c", "isotope": "69Ga", "quadrupole_coupling_size_MHz": 26.1, "highest_NQR_line_MHz": 13.0}, "B": {"Vzz_1e21_V_per_m2": -0.38, "asymmetry": 0.78, "isotope": "11B", "quadrupole_coupling_size_MHz": 0.373, "highest_NQR_line_MHz": 0.205}}}, "ground_state": {"method": "r²SCAN", "program": "dft", "energy_above_hull_meV_per_atom": 101, "magnetic_order": "none"}, "notes_on_the_results": {"notes": ["By Löwdin's projections, Ga's p orbital along the axis of Vzz holds 0.66 electrons, and the two across it 0.84 each on average. These counts move charge from anions to cations, so they compare only between sites with like neighbours, and to about 0.03 electron. In our tests an imbalance of under 0.2 electron followed the gradient poorly.", "At La, Rh1, Rh2 and B, a coarser mesh of k-points may change the gradient by up to a quarter, or by 0.04 × 10²¹ V/m² where it is small."]}, "run_times": {"this_property": ["r²SCAN single point with electric field gradients, 2 runs (20 atoms): 18 s (288 k-points) and 46 s (600 k-points) on 16 vCPUs (Intel Xeon).", "r²SCAN single point (20 atoms, 288 k-points): 21 s on 16 vCPUs (Intel Xeon).", "Together these used 23 vCPU-minutes."]}}